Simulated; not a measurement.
{"formula": "YAgF4", "space_group": "I4_1/amd", "property": "refractive index and optical absorption", "method": {"name": "r²SCAN by independent particles, moved to HSE06's gap, without excitons, local fields, phonons or spin–orbit coupling", "program": "dft", "known_error": "In our tests on 54 crystals with direct gaps over 1.2 eV, it missed the refractive index measured below the gap by 3% on average, while Abbe numbers were about a quarter too high, and absorption near the edge was often only half the measured."}, "notes": ["The onsets rest on HSE06's gap, which is too narrow in such halides, and leave out excitons, which lower a real edge and so take back part of that error. In our tests on five, that gap lay from 1.5 eV under the measured edge of absorption to 0.3 above it.", "The remaining notes are on the crystal's structure and ground state.", "r²SCAN puts Cu's and Ag's filled d levels too high, so such a compound's gap is typically 1 to 2 eV too narrow, and can close."], "caution": "Some of these results are doubtful; see the notes after them.", "structure": {"origin_choice": 2, "cell": {"a": 5.619, "c": 10.729}, "sites": [["Ag", "4a", 0, 0.75, 0.125], ["Y", "4b", 0, 0.25, 0.375], ["F", "16f", 0.2822, 0, 0]], "relaxed_in": "r²SCAN", "starting_structure": "a calculated one from the Open Quantum Materials Database"}, "values": {"refractive_index_at_long_wavelengths": 1.58, "electronic_permittivity": 2.49, "refractive_index_at_589_nm": 1.59, "birefringence_at_long_wavelengths": 0.001, "birefringence_at_589_nm": 0.001, "abbe_number": 74, "onset_of_direct_absorption_at_1_per_μm_eV": 5.76, "onset_above_band_gap_eV": 1.09, "onset_of_direct_absorption_at_10_per_μm_eV": 7.34, "direct_absorption_at_589_nm_per_μm": 0, "efficiency_of_an_ideal_solar_cell_0.5_μm_thick_by_direct_absorption_percent": 0.0}, "ground_state": {"method": "r²SCAN", "program": "dft", "energy_above_hull_meV_per_atom": 50, "magnetic_order": "none"}, "notes_on_the_results": {"notes": ["Every transition is moved up by 1.58 eV, which makes the least direct gap 4.67 eV, as in HSE06. That is also its band gap.", "The transition across r²SCAN's least direct gap, at Γ, is forbidden or nearly so: its Kane energy 2|p|²/m is under 0.01 eV. No transition at that point up to 3.0 eV higher has a mean Kane energy of 1 eV.", "Direct absorption that is under 1 per μm, but can still matter in a thick piece, begins at the least direct gap of 4.67 eV.", "Some polarisation reaches 1 per μm at 5.70 eV, and at 5.89 eV all of them do, a spread of 0.19 eV. By axis, it is first reached at 5.70 eV across c and 5.89 eV along c.", "Up to 12 eV, the mean ε₂, smoothed by 0.1 eV, has peaks of 0.63 at 7.5 eV and 1.6 at 9.8 eV.", "Spin–orbit coupling, which is left out, narrows the band gap by 0.09 eV, and may move the onsets by as much.", "The remaining notes are on the crystal's structure and ground state.", "The crystal lies 50 meV per atom above another structure of this formula, one built by analogy with a form of KGdF₄, in space group Pnma."]}, "run_times": {"this_property": ["HSE06 single point with band energies (12 atoms, 32 k-points, bands at 2 k-points): 8 s on 16 vCPUs (AMD EPYC).", "r²SCAN single point with independent-particle optics (12 atoms, 5×5×5 k-mesh, 105 bands, k·p interpolation between the k-points): 22 s on 4 vCPUs (AMD EPYC).", "r²SCAN single point with independent-particle optics (12 atoms, 5×5×5 k-mesh, 1 k-point for the optics, 30 empty bands): 6 s on 4 vCPUs (AMD EPYC).", "Together these used 4.0 vCPU-minutes."]}}